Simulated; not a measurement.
{"formula": "Ag2ScTe3", "space_group": "C2/m", "property": "band gap", "method": {"name": "HSE06, without phonons or spin–orbit coupling, but for the values that name the coupling", "program": "dft", "known_error": "In our tests HSE06 closed several narrow gaps, of up to 0.3 eV, and an optical one of 0.75 eV. A zero can also be false where the real crystal has a lower symmetry."}, "notes": ["The calculation keeps the crystal's symmetry, so it could miss a gap that needs orbitals or charges to order, or atoms to pair."], "values": {"band_gap_eV": 0.0, "band_gap_with_spin_orbit_eV": 0.0}, "structure": {"cell": {"a": 21.34, "b": 4.077, "c": 7.571, "beta": 92.98}, "sites": [["Ag", "4i", 0.0381, 0, 0.1602], ["Ag", "4i", 0.2942, 0, 0.5519], ["Sc", "4i", 0.3484, 0, 0.9426], ["Te", "4i", 0.0942, 0, 0.835], ["Te", "4i", 0.2448, 0, 0.2031], ["Te", "4i", 0.4209, 0, 0.6212]], "relaxed_in": "r²SCAN+rVV10", "starting_structure": "a guess, made by putting other elements into a known structure and scaling its cell"}, "ground_state": {"method": "r²SCAN+rVV10", "program": "dft", "energy_above_hull_meV_per_atom": 54, "band_gap_eV": 0.0, "band_gap_with_spin_orbit_eV": 0.0, "magnetic_order": "none"}, "notes_on_the_results": {"notes": ["When HSE06 is made self-consistent with spin–orbit coupling, there is still no gap."]}, "run_times": {"this_property": ["HSE06 single point with band energies (12 atoms, 64 k-points, bands at 9 k-points): 40 s on 16 vCPUs (AMD EPYC).", "HSE06 single point (12 atoms, 64 k-points): 31 s on 16 vCPUs (AMD EPYC).", "r²SCAN+SOC single point with band energies (12 atoms, 135 k-points, with a search for the band edges over many further k-points): 40 s on 16 vCPUs (Intel Xeon).", "HSE06+SOC single point with band energies (12 atoms, 64 k-points, bands at 4 k-points): 15 min on 16 vCPUs (Intel Xeon).", "r²SCAN single point (12 atoms, 36 k-points): 22 s on 4 vCPUs (Intel Xeon).", "r²SCAN single point (12 atoms, 288 k-points): 12 s on 16 vCPUs (AMD EPYC).", "r²SCAN single point with band energies (12 atoms, 144 k-points, bands at 225 k-points): 23 s on 16 vCPUs (Intel Xeon).", "Together these used 4.8 vCPU-hours."]}}